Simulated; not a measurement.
{"formula": "KAgPuTeSe2", "space_group": "P2_1/m", "property": "magnetic ground state among collinear orders", "method": {"name": "r²SCAN+rVV10", "program": "dft", "known_error": "On compounds of Ce, Yb and the actinides in our tests, it told rightly whether a magnet has a net moment or is an antiferromagnet in 29 of 41, and gave moments to 30 of 43 that have no magnetic order."}, "notes": ["The moments are spins alone, and a site's is that within a sphere whose radius is about 0.4 of its atom's shortest bond.", "A label such as Se1 counts that element's sites, in the structure's order.", "The values with spin–orbit coupling rest on a further run, with no atom moved and the spins started along c. All the others leave it out. A small change in an actinide's spin doesn't show that the coupling matters little.", "The polarisation is averaged over about 0.1 eV.", "A partly filled 5f shell has several states in r²SCAN, and a calculation can end in one that is up to 0.1 eV per atom above the lowest, with another gap and another ranking of the magnetic orders. In our tests, r²SCAN's volumes for metals with moments on plutonium ran from 6% too small to 10% too large.", "The moments on plutonium are the spins alone, without the orbital moment, which opposes the spin and is usually as large or larger. The real moments on plutonium, and their order, may be quite different, and in many such metals they vanish. With five 5f electrons plutonium's real moment is about 1 μB at most, and with six it is zero, so a larger spin here doesn't mean a larger real moment.", "DFT can miss strong correlation in the 5f bands of plutonium, so the real states at the Fermi level may be quite different.", "r²SCAN+rVV10 can give a metal moments that are too large, or that the real one lacks, and can choose the wrong order."], "caution": "Some of these results are doubtful; see the notes after them.", "structure": {"cell": {"a": 8.682, "b": 4.238, "c": 9.935, "beta": 105.55}, "sites": [["K", "2e", 0.1941, 0.25, 0.2247], ["Ag", "2e", 0.0794, 0.25, 0.5884], ["Pu", "2e", 0.6746, 0.25, 0.1513], ["Te", "2e", 0.7361, 0.25, 0.4709], ["Se", "2e", 0.1139, 0.25, 0.8648], ["Se", "2e", 0.5499, 0.25, 0.8545]], "relaxed_in": "r²SCAN+rVV10", "starting_structure": "a calculated one from the Open Quantum Materials Database"}, "values": {"magnetic_order": "ferromagnetic", "kind_of_order_is_decided_in_this_method": false, "net_moment_μB_per_formula_unit": 4.25, "magnetisation_T": 0.28, "site_moments_μB": {"Pu": [4.44, 4.36], "Te": -0.07, "Se1": -0.1, "Se2": -0.13}, "spin_polarisation_at_fermi_level_percent": 86, "with_spin_orbit": {"sizes_of_spin_moments_μB": {"Pu": 4.18}, "net_spin_moment_μB_per_formula_unit": 4.05}, "without_it_on_the_same_k_points": {"sizes_of_spin_moments_μB": {"Pu": 4.4}, "net_spin_moment_μB_per_formula_unit": 4.18}, "list_of_orders": [{"order": "spins opposed in 1/4 of the Pu–Pu pairs at 4.22 Å, 3/4 at 7.39 Å and 1/4 at 7.98 Å", "energy_meV_per_magnetic_atom": -1.4}, {"order": "spins opposed in none of the Pu–Pu pairs at 4.22 Å, all at 7.39 Å and none at 7.98 Å", "energy_meV_per_magnetic_atom": -0.6}, {"order": "parallel spins", "energy_meV_per_magnetic_atom": 0}, {"order": "spins opposed in none of the Pu–Pu pairs at 4.22 Å, none at 7.39 Å and all at 7.98 Å", "energy_meV_per_magnetic_atom": 2.9}, {"order": "spins opposed in all of the Pu–Pu pairs at 4.22 Å, all at 7.39 Å and all at 7.98 Å", "energy_meV_per_magnetic_atom": 58}]}, "ground_state": {"method": "r²SCAN+rVV10", "program": "dft", "energy_above_hull_meV_per_atom": 31}, "notes_on_the_results": {"notes": ["By their coarse meshes of k-points, the list's energies can be several meV off.", "The magnetic order is undecided, since the lowest states are too close to rank with confidence. One of them has opposed spins and no net moment, and the values are for another.", "This is the lowest state found from ten collinear starts. The list's distances and energies, per Pu, are from rougher runs with fewer k-points, on the structure to which parallel spins first relaxed. With the two compared states relaxed and with the full k-points, the best other state lies 2.5 meV per Pu higher. The list leaves out further states, from +7.1 up.", "Parallel spins gain 8.8 meV per Pu by a distortion that changes the crystal's symmetry, to which an opposed order led, and the comparison allows for that. Much of that gain may come from another filling of the f orbitals, and not from the atoms' moves.", "A distortion to a lower symmetry strains the crystal by up to 0.2% and shifts atoms by up to 0.03 Å, which is averaged out in the structure that is given. Before that averaging, half of Pu has 5 Se (2 at 2.84, 2 at 2.87 and 1 at 2.89 Å) and half has 5 Se at 2.83 to 2.86 Å."]}}